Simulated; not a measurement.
{"formula": "Sc4ZrO", "space_group": "C2/c", "property": "electron–phonon coupling and superconductivity", "method": {"name": "An attempt at harmonic phonons and their coupling to the electrons by linear response in r²SCAN, without spin–orbit coupling, and then at the isotropic Eliashberg equations, with an assumed μ* of 0.13, the conventional value (arXiv:cond-mat/9604124), which we take at the phonons' root mean square energy", "program": "dft", "known_error": "In our tests on 39 superconductors it gave 0.3 to 5.5 times the measured transition temperature, and typically 1.3 times, on 20 its λ was typically 1.5 times the value inferred from experiment, and a few metals that hardly superconduct, or don't, got transitions of up to 12 K."}, "notes": ["Spin fluctuations are left out, and if they are strong here they would lower the transition, or remove it."], "caution": "Some of these results are doubtful; see the notes after them.", "values": {"electron_phonon_coupling_lambda": null, "superconducting_temperature_K": null}, "structure": {"cell": {"a": 14.348, "b": 5.662, "c": 6.083, "beta": 105.02}, "sites": [["Sc", "8f", 0.1001, 0.0929, 0.9423], ["Sc", "8f", 0.2025, 0.4362, 0.6631], ["Zr", "4e", 0, 0.4018, 0.25], ["O", "4c", 0.25, 0.25, 0]], "relaxed_in": "r²SCAN", "starting_structure": "a calculated one from the Alexandria database"}, "ground_state": {"method": "r²SCAN", "program": "dft", "energy_above_hull_meV_per_atom": 25, "magnetic_order": "antiferromagnetic", "kind_of_order_is_decided_in_this_method": false}, "notes_on_the_results": {"notes": ["No value is given. The ground state has moments, which a run in PBEsol didn't keep, and this calculation is of the crystal without them.", "The run's numbers follow all the same. They may be far off.", "The DFT code relaxed the crystal again in r²SCAN, where its volume is 0.2% smaller. Linear response gave its harmonic phonons and their coupling to the electrons, on a mesh that stands for a supercell 11 Å wide. The electrons' smearing of 0.4 eV, with which the phonons were calculated, can hide a weak charge-density wave. For the sums over the Fermi surface, the phonons and their coupling were interpolated onto a much denser mesh.", "Coupling: λ = 0.42, with 0.97 states per eV per atom at r²SCAN's Fermi level. The phonons that couple have a logarithmic mean of 19.1 meV and a root mean square of 22.6 meV, so λ⟨ω²⟩ = 211 meV². That product goes inversely as the mass of the atoms that move, so it weighs light atoms most, and compares the strength of scattering only between crystals of like masses. The highest phonon is 45.9 meV.", "Phonons under 19.5 meV give half of λ. By wavevector, the 46% of the zone that couples most strongly gives half. The three lowest of the 36 branches give 16%. By the atoms that move, Sc gives 0.27, Zr gives 0.11 and O gives 0.03.", "Transition: the isotropic Eliashberg equations give 0.46 K with an assumed repulsion of μ* = 0.13 at the phonons' root mean square energy, 1.0 K with 0.10 and 0.16 K with 0.16. McMillan's formula gives 0.53 K, and Allen and Dynes's 0.54 K.", "The anisotropic equations, which let the gap vary over the Fermi surface as it can in a clean crystal, and follow the density of states away from the Fermi level, give 0.49 K. At a quarter of that temperature, the middle 90% of the states at the Fermi level have gaps of 0.059 to 0.087 meV, a spread of 39% of their mean. With a transition under 1 K, that spread is unsure, and isn't among the values.", "The coupling makes the electrons 1 + λ = 1.42 times as heavy, and with that their heat capacity over the temperature is γ = 19.36 mJ/(mol K²) per formula unit. The bands alone give a plasma energy of E = 1.8 eV and a Fermi speed of v = 0.16 × 10⁶ m/s, in the mean over directions. Without defects, the London penetration depth is then ħc√(1 + λ)/E = 130 nm. Mitrović's fit gives a superconducting gap of Δ = 0.0706 meV for the isotropic transition, and so a coherence length of ħv/(πΔ(1 + λ)) = 335 nm.", "With an eighth of the points on the mesh for the Fermi surface, λ comes out within 1%, and the transition within 0.1 K. The density of states on the mesh for the Fermi surface is 4% below the converged one, so λ is probably about as much too low. The figure that is given for the states at the Fermi level is the converged one, and not the mesh's. The phonons' own mesh wasn't refined. At q = (0.5, 0.5, 0), q = (0.5, 0.5, −0.5), q = (1, 0, 0) and q = (1, 0, −0.5) in the reciprocal axes of the cell that is given, where a distortion would double the primitive cell, the phonons are merely interpolated, so an instability there could be missed.", "The remaining notes are on the crystal's structure and ground state.", "The magnetic order is undecided, since the lowest states are too close to rank with confidence. DFT often gives a metal weak moments that the real one lacks, so this one's may not be real."]}, "run_times": {"this_property": ["r²SCAN single point (12 atoms, 48 k-points): 12 s on 4 vCPUs (Intel Xeon).", "r²SCAN single point (12 atoms, 405 k-points): 12 s on 16 vCPUs (AMD EPYC).", "r²SCAN relaxation (12 atoms, 200 k-points, 5 steps): 14 s on 16 vCPUs (AMD EPYC).", "r²SCAN DFPT electron–phonon coupling with its ground state, Boltzmann resistivity and Eliashberg equations (12 atoms, 162 k-points, 6-point q-mesh, 3,072-point fine k- and q-mesh): 37 min on 60 vCPUs (AMD EPYC).", "Together these used 37 vCPU-hours."]}}